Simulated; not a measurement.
{"formula": "Ca3Pd4Ga7", "space_group": "C2/m", "property": "relaxed structure and formation energy", "method": {"name": "r²SCAN", "program": "dft", "known_error": "On alloys and other crystals with few anions or none in our tests, it missed measured formation enthalpies by 0.05 eV per atom and volumes by 1.5% on average. Its competing phases and elements may have used any of our builds. Put on one zero, their energies agreed within 0.13 meV per atom in nine of ten, but about one magnetic run in fifty ended in another state."}, "notes": ["A learned potential took the relaxation's first steps, and DFT finished it. No distortion of lower symmetry was looked for, except any that an order of spins or orbitals brings, so the crystal may be unstable against one.", "The hull is built from a list of measured and predicted phases of these elements, in the same method. Most of those were relaxed by a learned potential and then loosely by DFT, which in a few left the potential's cell as it was.", "In our tests the cohesive energies of 22 transition metals missed by 0.4 eV per atom on average, and a compound carries its elements' errors in proportion.", "The states at the Fermi level are averaged over about 0.1 eV.", "A label such as Ca1 counts that element's sites, in the structure's order.", "The formation energy is relative to fcc Ca, fcc Pd (ferromagnetic in r²SCAN, unlike the real metal; the moments lower that metal by about 10 meV per Pd atom) and α-Ga.", "Our list of phases has no other structure of this formula, so none was compared."], "structure": {"cell": {"a": 15.61, "b": 4.33, "c": 9.206, "beta": 123.69}, "sites": [["Ca", "2a", 0, 0, 0], ["Ca", "4i", 0.3039, 0, 0.3012], ["Pd", "4i", 0.1221, 0, 0.8438], ["Pd", "4i", 0.3377, 0, 0.7042], ["Ga", "2c", 0, 0, 0.5], ["Ga", "4i", 0.1452, 0, 0.4231], ["Ga", "4i", 0.322, 0, 0.9709], ["Ga", "4i", 0.4983, 0, 0.2883]], "relaxed_in": "r²SCAN", "before_relaxation": {"source": "a calculated one from the Alexandria database", "space_group": "C2/m", "cell": {"a": 15.72, "b": 4.395, "c": 9.258, "beta": 123.49}, "sites": [["Ca", "2a", 0, 0, 0], ["Ca", "4i", 0.3034, 0, 0.301], ["Pd", "4i", 0.1214, 0, 0.8433], ["Pd", "4i", 0.3398, 0, 0.708], ["Ga", "2c", 0, 0, 0.5], ["Ga", "4i", 0.1478, 0, 0.4245], ["Ga", "4i", 0.3207, 0, 0.9706], ["Ga", "4i", 0.4978, 0, 0.2918]]}}, "values": {"formation_energy_eV_per_atom": -0.682, "energy_above_hull_meV_per_atom": 34, "cohesive_energy_eV_per_atom": 3.72, "band_gap_eV": 0.0, "states_at_fermi_level_per_eV_per_atom": 0.34, "unenhanced_sommerfeld_coefficient_mJ_per_K2_per_mol_of_atoms": 0.81, "density_g_per_cm3": 6.63, "volume_Å3_per_atom": 18.49, "magnetic_order": "none", "dimensions_of_bonding": 3, "is_polar": false, "nearest_neighbours_Å": {"Pd–Ga": 2.52, "Ca–Pd": 2.96, "Ca–Ga": 3.06}, "neighbours": {"Ca1": "6 Pd (2 at 2.96 and 4 at 3.30 Å) and 10 Ga (2 at 3.24, 4 at 3.41 and 4 at 3.44 Å)", "Ca2": "10 Ga at 3.06 to 3.35 Å and 6 Pd at 3.07 to 3.54 Å", "Pd1": "6 Ga at 2.59 to 2.68 Å and 4 Ca (1 at 2.96, 2 at 3.08 and 1 at 3.54 Å) [1 more Ga at 3.47 Å]", "Pd2": "5 Ga at 2.52 to 2.66 Å and 5 Ca (2 at 3.07, 2 at 3.30 and 1 at 3.45 Å)", "Ga1": "2 Pd at 2.64 Å, 6 Ga (2 at 2.72 and 4 at 2.90 Å) and 4 Ca at 3.35 Å [cuboctahedron]", "Ga2": "3 Pd (2 at 2.55 and 1 at 2.66 Å), 3 Ga (1 at 2.72 and 2 at 2.89 Å) and 4 Ca (2 at 3.09 and 2 at 3.24 Å)", "Ga3": "4 Pd (2 at 2.59, 1 at 2.60 and 1 at 2.66 Å), 1 Ga at 2.68 Å and 5 Ca (2 at 3.06, 1 at 3.21 and 2 at 3.41 Å) [2 more Ga at 3.37 Å]", "Ga4": "3 Pd (1 at 2.52 and 2 at 2.68 Å), 5 Ga (1 at 2.68, 2 at 2.89 and 2 at 2.90 Å) and 4 Ca (1 at 3.10, 1 at 3.30 and 2 at 3.44 Å)"}, "shortest_distances_of_other_pairs_Å": {"Pd–Pd": 3.86, "Ca–Ca": 3.95}, "lowest_mixture_of_other_formulas": [{"formula": "Ca2Pd3Ga5", "space_group": "Ibam", "share_of_atoms": 0.714, "formation_energy_eV_per_atom": -0.718, "structure_is_from": "OQMD"}, {"formula": "CaGa2", "space_group": "P6_3/mmc", "share_of_atoms": 0.143, "formation_energy_eV_per_atom": -0.601, "structure_is_from": "the Materials Project"}, {"formula": "CaPd3Ga2", "space_group": "Imma", "share_of_atoms": 0.143, "formation_energy_eV_per_atom": -0.818, "structure_is_from": "our own calculations"}], "energy_above_that_mixture_meV_per_atom": 34}, "notes_on_the_results": {"notes": ["The relaxed crystal is itself among the listed phases, one from Alexandria.", "No lower state came from starting with parallel or opposed spins."]}, "run_times": {"relaxation_and_ground_state": ["The learned potential PET-MAD, first guess at the structure, which DFT may not use (14 atoms): 14 s on 4 vCPUs (Intel Xeon).", "r²SCAN single point, 3 runs (14 atoms): from 14 s (40 k-points, spin-polarised) to 17 s (144 k-points, light settings) on 4 vCPUs (AMD EPYC), summing to 47 s.", "r²SCAN single point, 8 runs: from 11 s (14 atoms, 400 k-points) to 21 s (14 atoms, 135 k-points, spin-polarised, light settings) on 16 vCPUs, summing to 2.0 min.", "r²SCAN relaxation, 2 runs (14 atoms, 5 steps): 14 s (144 k-points) and 38 s (400 k-points) on 16 vCPUs (AMD EPYC).", "r²SCAN single point with band energies (14 atoms, 189 k-points, bands at 270 k-points): 31 s on 16 vCPUs (AMD EPYC).", "Together these used 58 vCPU-minutes."]}}